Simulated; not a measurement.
{"formula": "YPO4", "space_group": "I4_1/amd", "property": "the electronic and static permittivities, Born charges and optical vibrations at Γ", "method": {"name": "the dielectric response, starting from the crystal as relaxed in PBE", "program": "our DFT code", "run_in": "PBE", "as_run": ["Our DFT code calculated the response to a field and the vibrations at Γ by perturbation theory in PBE, for the relaxed crystal."], "by_quantity": ["birefringence: PBE, of the electrons alone, at long wavelengths; in size", "refractive index: PBE, of the electrons alone, at long wavelengths"], "in_general": "Perturbation theory gives the electronic permittivity and, except in most magnets, the Born charges. Where it can't take the ground state's functional, another stands in. Harmonic vibrations give the ions' part. Against measurements, r²SCAN's electronic permittivity was typically 5% off (HSE06's 2%), at worst 31% high or 66% low, and the top frequency 3%. Across 120 crystals, r²SCAN's static permittivity was typically 4% off below 20, and 21% above. Our DFT code gives the electrons' response and force constants. A repeat uses VASP. Our own scripts take slopes where runs give only forces or Berry phases, impose symmetry and sum rules, find the modes, and apply Gonze and Lee's formulas."}, "notes": ["Our DFT code calculated the response to a field and the vibrations at Γ by perturbation theory in PBE, for the relaxed crystal."], "structure": {"origin_choice": 2, "cell": {"a": 6.976, "c": 6.055}, "sites": [["Y", "4a", 0, 0.75, 0.125], ["P", "4b", 0, 0.25, 0.375], ["O", "16h", 0, 0.0758, 0.2143]], "relaxed_in": "PBE", "starting_structure": "a measured one from the Crystallography Open Database"}, "values": {"electronic_permittivity": 3.29, "static_permittivity": 9.6, "refractive_index": 1.815, "birefringence": 0.119, "lowest_optical_vibration_at_Γ_in_cm⁻¹": 120, "highest_vibration_at_Γ_without_the_longitudinal_shift_in_cm⁻¹": 1010, "highest_vibration_at_Γ_with_the_longitudinal_shift_in_cm⁻¹": 1135}, "notes_on_the_results": {"notes": ["Electronic permittivity ε∞, with the ions held: 3.15 in the plane of a and b and 3.58 along c, with a mean of 3.29. Well below the gap and above the vibrations, the mean gives a refractive index of 1.815, and the birefringence is 0.119, with the higher index for a field along c.", "Born charges in e, as means over directions: Y +3.95, P +3.70 (principal values +3.33, +3.33 and +4.44), O −1.91 (principal values −2.94, −1.79 and −1.01).", "Static permittivity, with the ions free and the cell held: 9.18 in the plane of a and b and 10.4 along c, with a mean of 9.57. Of the 6.27 that the ions add to the mean, 3.13 comes from the vibration at 204 cm⁻¹ (kinetic energy 49% Y, 39% O and 12% P), 1.88 from that at 283 cm⁻¹ (49% Y and 46% O) and 0.55 from that at 941 cm⁻¹ (58% O and 42% P). The polar vibrations' mean frequency, weighted by what each adds and taken over inverse squares, is 248 cm⁻¹.", "Optical vibrations at Γ, without the longitudinal shift, run from 120 to 1010 cm⁻¹, and number 33. The lowest one's kinetic energy is 100% O, and the highest one's 54% O and 46% P. With the field that a long polar wave brings, the highest frequency in any direction is 1135 cm⁻¹."]}, "run_times": {"this_calculation": ["Our DFT code, PBE DFPT Γ-point phonons, permittivity and Born charges with their ground state (12 atoms, 4×4×4 k-mesh): 51 s on 4 vCPUs (AMD EPYC)."]}}